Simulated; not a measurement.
{"formula": "Co2AgZn9", "space_group": "P4/mmm", "property": "relaxed structure and formation energy", "method": {"name": "r²SCAN", "program": "dft", "known_error": "On magnetic metals in our tests, it missed measured formation enthalpies by 0.08 eV per atom and volumes by 2% on average. Its competing phases and elements may have used any of our builds. Put on one zero, their energies agreed within 0.13 meV per atom in nine of ten, but about one magnetic run in fifty ended in another state."}, "notes": ["A learned potential took the relaxation's first steps, and DFT finished it. No distortion of lower symmetry was looked for, except any that an order of spins or orbitals brings, so the crystal may be unstable against one.", "The hull is built from a list of measured and predicted phases of these elements, in the same method. Most of those were relaxed by a learned potential and then loosely by DFT, which in a few left the potential's cell as it was.", "In our tests the cohesive energies of 22 transition metals missed by 0.4 eV per atom on average, and a compound carries its elements' errors in proportion.", "The states at the Fermi level are averaged over about 0.1 eV.", "A label such as Zn1 counts that element's sites, in the structure's order.", "The formation energy is relative to ferromagnetic fcc Co (lower in r²SCAN than its usual form), fcc Ag and hcp Zn.", "Our list of phases has no other structure of this formula, so none was compared.", "r²SCAN puts the magnetic metals Cr, Fe and Co too low in energy beside many of their compounds, so one that has been made can seem unstable, most of all where that element is among its competing phases. In our tests, the formation energies of CoSb, Co₂P, Zr₂Co, HfCo₂, FeGe, FeSi and Cr₃Si lay about 0.1 to 0.2 eV per atom above measured ones, but those of Pt's alloys with Cr or Fe (CrPt₃, FePt, FePt₃ and Fe₃Pt) lay about as far below.", "r²SCAN can give a metal moments that are too large, or that the real one lacks, and can choose the wrong order."], "structure": {"cell": {"a": 3.806, "c": 11.073}, "sites": [["Co", "2g", 0, 0, 0.3469], ["Ag", "1a", 0, 0, 0], ["Zn", "1c", 0.5, 0.5, 0], ["Zn", "2e", 0, 0.5, 0.5], ["Zn", "2h", 0.5, 0.5, 0.3385], ["Zn", "4i", 0, 0.5, 0.1828]], "relaxed_in": "r²SCAN", "before_relaxation": {"source": "a calculated one from the Alexandria database", "space_group": "P4/mmm", "cell": {"a": 3.802, "c": 11.463}, "sites": [["Co", "2g", 0, 0, 0.3449], ["Ag", "1a", 0, 0, 0], ["Zn", "1c", 0.5, 0.5, 0], ["Zn", "2e", 0, 0.5, 0.5], ["Zn", "2h", 0.5, 0.5, 0.3398], ["Zn", "4i", 0, 0.5, 0.1842]]}}, "values": {"formation_energy_eV_per_atom": -0.013, "energy_above_hull_meV_per_atom": 51, "cohesive_energy_eV_per_atom": 2.14, "band_gap_eV": 0.0, "states_at_fermi_level_per_eV_per_atom": 0.27, "unenhanced_sommerfeld_coefficient_mJ_per_K2_per_mol_of_atoms": 0.63, "density_g_per_cm3": 8.43, "volume_Å3_per_atom": 13.37, "magnetic_order": "antiferromagnetic", "kind_of_order_is_decided_in_this_method": true, "net_moment_μB_per_formula_unit": 0.0, "dimensions_of_bonding": 3, "is_polar": false, "nearest_neighbours_Å": {"Co–Zn": 2.55, "Zn–Zn": 2.57, "Ag–Zn": 2.69}, "neighbours": {"Co": "12 Zn (4 at 2.55, 4 at 2.63 and 4 at 2.69 Å) [cuboctahedron]", "Ag": "12 Zn (4 at 2.69 and 8 at 2.78 Å) [cuboctahedron]", "Zn1": "4 Ag at 2.69 Å and 8 Zn at 2.78 Å [cuboctahedron]", "Zn2": "4 Co at 2.55 Å and 8 Zn (4 at 2.61 and 4 at 2.69 Å) [cuboctahedron]", "Zn3": "8 Zn (4 at 2.57 and 4 at 2.61 Å) and 4 Co at 2.69 Å [cuboctahedron]", "Zn4": "8 Zn (2 at 2.57, 4 at 2.69 and 2 at 2.78 Å), 2 Co at 2.63 Å and 2 Ag at 2.78 Å [cuboctahedron]"}, "shortest_distances_of_other_pairs_Å": {"Co–Co": 3.39, "Ag–Ag": 3.81, "Co–Ag": 3.84}, "lowest_mixture_of_other_formulas": [{"formula": "Co2Zn11", "space_group": "I-43m", "share_of_atoms": 0.654, "formation_energy_eV_per_atom": -0.065, "structure_is_from": "the Materials Project"}, {"formula": "Ag6Zn7", "space_group": "R-3m", "share_of_atoms": 0.181, "formation_energy_eV_per_atom": -0.052, "structure_is_from": "Alexandria"}, {"formula": "Co2Zn3", "space_group": "P4_132", "share_of_atoms": 0.165, "formation_energy_eV_per_atom": -0.069, "structure_is_from": "our own calculations"}], "energy_above_that_mixture_meV_per_atom": 51}, "run_times": {"relaxation_and_ground_state": ["The learned potential PET-OMat, first guess at the structure, which DFT may not use (12 atoms): 12 s on 4 vCPUs (AMD EPYC).", "r²SCAN single point, 5 runs (12 atoms): from 11 s (300 k-points, light settings) to 32 s (288 k-points, spin-polarised, light settings) on 4 vCPUs (Intel Xeon), summing to 1.7 min.", "r²SCAN single point, 12 runs (spin-polarised): from 12 s to 31 s (both of those: 24 atoms, 144 k-points, light settings) on 16 vCPUs, summing to 4.0 min.", "r²SCAN relaxation, 5 runs (spin-polarised): from 17 s (12 atoms, 256 k-points, 7 steps) to 2.0 min (24 atoms, 120 k-points, 13 steps) on 16 vCPUs, summing to 3.9 min.", "r²SCAN single point with band energies (24 atoms, 392 k-points, bands at 92 k-points, spin-polarised): 36 s on 16 vCPUs (AMD EPYC).", "Together these used 2.4 vCPU-hours."]}}